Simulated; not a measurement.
{"formula": "PdCu2Zn2", "space_group": "Immm", "property": "Bader charges", "method": {"name": "r²SCAN, with Bader's analysis of the density", "program": "our DFT code", "known_error": "In our tests on over 100 crystals, our DFT code's and VASP's mean charges of an element differed by 0.01 e in the median, and by about 0.3 e at most, in perchlorates, where our DFT code's match a calculation with all the electrons."}, "notes": ["A Bader charge is not an oxidation state: in a salt it's usually smaller, and in an alloy it also counts how the atoms share the space.", "Our own script averages the atoms' charges, and gives any maximum of the density on a bond between two like atoms of a non-metal or metalloid to those atoms.", "Electrons between the atoms, as in an electride, count as an atom's unless the density has a maximum there."], "structure": {"cell": {"a": 2.682, "b": 4.086, "c": 11.869}, "sites": [["Pd", "2a", 0, 0, 0], ["Cu", "4j", 0.5, 0, 0.2146], ["Zn", "4i", 0, 0, 0.3971]], "relaxed_in": "r²SCAN", "starting_structure": "a calculated one from the Alexandria database"}, "values": {"mean_charges_e": {"Pd": -0.44, "Cu": -0.04, "Zn": 0.26}, "mean_basin_volumes_Å3": {"Pd": 16.8, "Cu": 12.2, "Zn": 11.9}}, "ground_state": {"method": "r²SCAN", "program": "our DFT code", "energy_above_hull_meV_per_atom": 88, "magnetic_order": "none"}, "notes_on_the_results": {"notes": ["The remaining notes are on the crystal's structure and ground state.", "The crystal's relaxation began in space group C2/m with 5 atoms in the primitive cell, and ended within 0.03 Å of the higher symmetry of space group Immm."]}, "run_times": {"this_property": ["Our DFT code, r²SCAN single point with Bader charges (5 atoms, 1,296 k-points): 29 s on 4 vCPUs (AMD EPYC)."]}}